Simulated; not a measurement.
{"formula": "Sr2MgZn7", "space_group": "P-4m2", "property": "plasma frequency and Fermi velocity", "method": {"name": "r²SCAN", "program": "The DFT code and BoltzTraP2 26.3.1", "known_error": "In our tests on 28 metals, its plasma frequencies missed the measured ones by 13% in the median and were mostly too high, most of all in the magnets Fe and FeSn, at 1.7 and 2.6 times the measured."}, "notes": ["BoltzTraP2 interpolated the bands from 1632 irreducible k-points. The sums over the Fermi surface are at 300 K, without spin–orbit coupling. The plasma frequency is Drude's, unscreened. All electrons are taken to have one mean free path λ, which isn't calculated. Correlations that make electrons heavier are left out."], "values": {"plasma_frequency_eV": 5.68, "rms_fermi_velocity_1e5_m_per_s": 7.15, "resistivity_times_mean_free_path_1e-16_ohm_m2": 11.4, "lowest_plasma_frequency_eV": 4.83, "highest_plasma_frequency_eV": 6.06, "resistivity_times_mean_free_path_along_best_axis_1e-16_ohm_m2": 9.63, "resistivity_times_mean_free_path_along_worst_axis_1e-16_ohm_m2": 17.7}, "structure": {"cell": {"a": 4.341, "c": 11.098}, "sites": [["Sr", "2g", 0, 0.5, 0.2626], ["Mg", "1a", 0, 0, 0], ["Zn", "1b", 0.5, 0.5, 0], ["Zn", "1c", 0.5, 0.5, 0.5], ["Zn", "1d", 0, 0, 0.5], ["Zn", "2g", 0, 0.5, 0.6224], ["Zn", "2g", 0, 0.5, 0.8538]], "relaxed_in": "r²SCAN", "starting_structure": "a calculated one from the Alexandria database"}, "ground_state": {"method": "r²SCAN", "program": "dft", "energy_above_hull_meV_per_atom": 21, "magnetic_order": "none"}, "notes_on_the_results": {"notes": ["The plasma frequency is 6.06 eV in the ab plane and 4.83 along c, with a root mean square of 5.68. On their own k-mesh, these sums have 0.51 states per eV and atom at the Fermi level.", "The resistivity times λ is 9.63 × 10⁻¹⁶ Ω m² in the ab plane and 17.7 along c, with a harmonic mean of 11.4."]}, "run_times": {"this_property": ["r²SCAN single point with band energies (10 atoms, 256 k-points, bands at 50 k-points): 27 s on 4 vCPUs (AMD EPYC).", "r²SCAN single point with band energies, 9 runs (10 atoms, 256 k-points): from 16 s (bands at 105 k-points) to 32 s (bands at 816 k-points) on 16 vCPUs (AMD EPYC), summing to 3.6 min.", "BoltzTraP2, band interpolation and Boltzmann transport, 5 runs (10 atoms, 9 bands): from 7 s (50 irreducible k-points) to 33 s (1,632 irreducible k-points) on 4 vCPUs (AMD EPYC), summing to 79 s.", "Together these used 64 vCPU-minutes."]}}